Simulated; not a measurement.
{"formula": "Cs2AmBr6", "space_group": "P-3m1", "property": "effective masses", "method": {"name": "r²SCAN+rVV10 without spin–orbit coupling or phonons, as the bare bands' conductivity masses, averaged over each edge's carriers at 300 K", "program": "The DFT code and BoltzTraP2 26.3.1", "known_error": "We have no test on magnets or on bands as narrow as its electrons', whose masses depend strongly on the functional, and whose real carriers often hop as small polarons."}, "notes": ["A carrier's mass is the harmonic mean over directions.", "The distance to the next band is the least at one k-point, among the states within 0.1 eV of the edge.", "The masses are averaged over magnetic domains.", "A density-of-states mass is that of one band with both spins which would hold as many carriers.", "The moments are held in their order, which a real crystal may have lost at 300 K. Another order, even of nearly the same energy, can halve or double a heavy mass.", "In reality an actinide's 5f bands are much changed by spin–orbit coupling and by correlation, which are left out, so the figures for any edge that is made of them are only a rough guide.", "Coordinates of k are in the reciprocal axes of the conventional cell.", "The remaining notes are on the crystal's structure and ground state.", "Nearly all the compounds of Am from which the hull is built are copies of like elements' compounds, so a missing competing phase is likelier than usual.", "A partly filled 5f shell has several states in r²SCAN, and a calculation can end in one that is up to 0.1 eV per atom above the lowest, with another gap and another ranking of the magnetic orders. In our tests against measurement, r²SCAN bound trivalent americium too weakly, by about 0.8 eV for each Am atom, and tetravalent by 0.4. So it can make americium divalent where it really isn't.", "r²SCAN puts the filled 5f levels of americium too high and the empty ones too low, so the real gap may be much wider than r²SCAN's, as it was by 1.5 to 2 eV in our tests of three dioxides.", "r²SCAN+rVV10 can choose the wrong magnetic order, or give one to a crystal that really has none."], "caution": "Some of these results are doubtful; see the notes after them.", "structure": {"cell": {"a": 7.716, "c": 6.305}, "sites": [["Cs", "2d", "1/3", "2/3", 0.2534], ["Am", "1a", 0, 0, 0], ["Br", "6i", 0.1711, 0.8289, 0.7552]], "relaxed_in": "r²SCAN+rVV10", "starting_structure": "a guess, made by putting other elements into another crystal's structure, with its cell estimated from like compounds, by learned potentials and a fit to DFT's volumes"}, "values": {"electron_mass_mₑ": 3.2, "electron_masses_by_direction_mₑ": {"in the ab plane": 2.3, "along c": 18}, "electron_density_of_states_mass_mₑ": 3.3, "effective_density_of_conduction_states_at_300_K_per_cm3": 1.5e+20, "conduction_bottom_at": "near k = (0.27, 0.27, 0)", "distance_to_the_next_conduction_band_of_its_spin_eV": 0.05, "distance_to_the_conduction_bottom_of_the_other_spin_eV": 2.54, "hole_mass_mₑ": 1.5, "hole_masses_by_direction_mₑ": {"in the ab plane": 1.3, "along c": 1.9}, "hole_density_of_states_mass_mₑ": 1.1, "effective_density_of_valence_states_at_300_K_per_cm3": 3.1e+19, "valence_top_at": "Γ", "distance_to_the_next_valence_band_of_its_spin_eV": 0.32, "distance_to_the_valence_top_of_the_other_spin_eV": 0.49}, "ground_state": {"method": "r²SCAN+rVV10", "program": "dft", "energy_above_hull_meV_per_atom": 11, "magnetic_order": "ferromagnetic", "kind_of_order_is_decided_in_this_method": false}, "notes_on_the_results": {"notes": ["HSE06 puts the conduction bottom at M, so the electrons' masses may differ from these.", "The gap of these bands, 0.17 eV, is well under HSE06's, 0.73, so their edges may be other states than the real ones, or have other shapes.", "The remaining notes are on the crystal's structure and ground state.", "Another structure of this formula, one built by analogy with a form of Cs₂NpBr₆, in space group Fm-3m, lies 8 meV per atom below the crystal.", "The ground state's moments on americium are the spins alone, without the orbital moments that spin–orbit coupling brings. The real moments on americium, and their order, may be quite different, or they may vanish.", "A distortion to a lower symmetry strains the crystal by up to 0.7% and shifts atoms by up to 0.04 Å, which is averaged out in the structure that is given."]}, "run_times": {"this_property": ["r²SCAN+rVV10 single point with band energies, 5 runs (9 atoms, 120 k-points, spin-polarised): from 34 s (bands at 48 k-points) to 91 s (bands at 320 k-points) on 16 vCPUs (Intel Xeon), summing to 5.7 min.", "BoltzTraP2, band interpolation and Boltzmann transport (9 atoms, 6 bands, 564 irreducible k-points): 5 s on 4 vCPUs (AMD EPYC).", "Together these used 91 vCPU-minutes."]}}